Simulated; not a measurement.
{"formula": "Cu6SnWS8", "space_group": "F-43m", "property": "point defect", "of": {"defect": "Al on Sn's site"}, "method": {"name": "HSE06 supercell at one k-point, with the atoms held where r²SCAN left them after a search in PBEsol, and corrected for its size", "program": "VASP 6.6.1, with our DFT code for the band gap and the permittivities, and pydefect 0.10.1 for the correction", "known_error": "Only two deep acceptors' levels were checked, which were 0.06 and 0.13 eV deeper than measured."}, "notes": ["Charges from +1 to −1 were calculated, in a supercell of 64 atoms whose images lie 10.8 Å apart. There, at one mean-value k-point, away from Γ, VASP relaxed seven defect structures with PBEsol, and then, with r²SCAN, the best at each charge that the defect held. A relaxation stops, often at its first step in the second functional, once it is predicted to gain under 4 meV more in the first or 8 meV in the second, and that gain is counted. One that runs out of steps may have up to 50 meV left. The size correction (after Kumagai and Oba) uses a static permittivity of 8.4.", "Only the nearest neighbours are listed, so longer bonds may be left out.", "The remaining notes are on the crystal's structure and ground state.", "r²SCAN puts Cu's and Ag's filled d levels too high, so such a compound's gap is typically 0.6 to 1.1 eV too narrow, and can close."], "caution": "Some of these results are doubtful; see the notes after them.", "structure": {"cell": {"a": 10.808}, "sites": [["Cu", "24f", 0.2515, 0, 0], ["Sn", "4c", 0.25, 0.25, 0.25], ["W", "4a", 0, 0, 0], ["S", "16e", 0.3803, 0.3803, 0.3803], ["S", "16e", 0.8795, 0.8795, 0.8795]], "relaxed_in": "r²SCAN", "starting_structure": "a calculated one from the Materials Cloud three-dimensional crystals database, as copied in the data set Massive Atomic Diversity"}, "values": {"host_band_gap_eV": 1.6, "stable_charges": [0, -1], "further_charges_may_be_stable": true, "transition_levels": [{"charges": "0/-1", "above_valence_band_eV": null, "below_conduction_band_eV": null}]}, "ground_state": {"method": "r²SCAN", "program": "our DFT code", "energy_above_hull_meV_per_atom": 0, "magnetic_order": "none"}, "notes_on_the_results": {"notes": ["VASP then ran HSE06 on two of the defect's structures and on the perfect cell, with the atoms held. Those are the states that were stable in r²SCAN or might become so, and the hybrid hasn't tested any other charge. The valence-band top is the perfect cell's highest level, moved by r²SCAN's step from its k-point to the true top, and the gap of 1.6 eV is HSE06's by our DFT code. These values leave out spin–orbit coupling, which narrows the ground state's gap by 0.03 eV.", "As the Fermi level rises through the gap, the defect's charge goes from 0 to −1. (0/−1) isn't settled: at a charge of 0, no state was found that holds its hole, but with a calculated band mass of 1.6 free-electron masses that would be bound too tightly for a hydrogen-like model. It isn't known whether the defect can turn positive.", "Counting from the valence-band top, the study from r²SCAN's energies, in the same gap, has (0/−1) not settled.", "At a charge of −1, it has 4 S at 2.27 Å, where Sn had 4 S at 2.44 Å.", "In HSE06 some of the charge is in a band at a charge of 0, so that state is left out.", "These further numbers aren't settled. A state at a charge of 0 isn't counted, since some of the charge is in a band. If it is counted, then by HSE06's own states, at 0 and −1, (0/−1) lies 0.27 eV above the valence-band top. The energy of so spread a hole depends on the cell. At its one k-point, the perfect crystal's highest filled level lies 0.08 eV below the valence-band top, and the hole gains up to 0.10 eV by exchange with itself.", "The remaining notes are on the crystal's structure and ground state.", "Learned potentials relaxed some other structures of this formula and put them higher, and DFT didn't calculate them, so one may still be lower."]}, "run_times": {"this_property": ["Our DFT code, r²SCAN single point (16 atoms, 3×3×3 k-mesh): 11 s on 4 vCPUs (AMD EPYC).", "Our DFT code, HSE06 single point (16 atoms, 4×4×4 k-mesh): 38 s on 16 vCPUs (AMD EPYC).", "Our DFT code, r²SCAN single point with band energies (16 atoms, 4×4×4 k-mesh, bands at 4 k-points): 13 s on 4 vCPUs (AMD EPYC).", "Our DFT code, r²SCAN DFPT Γ-point phonons, permittivity and Born charges with their ground state (16 atoms, 5×5×5 k-mesh, further k-points of its own for the field's response): 98 s on 16 vCPUs (AMD EPYC).", "pydefect, finite-size charge corrections, 7 runs: 2 to 3 s each on 4 vCPUs (AMD EPYC), summing to 16 s.", "Its runs, timed or not, include those on the perfect crystal, and the semilocal search for the defect's structures."]}}